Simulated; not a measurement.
{"formula": "Sc2S2BrCl", "space_group": "Pmm2", "property": "orbital make-up of the electronic states", "method": {"name": "r²SCAN+rVV10, with Löwdin's projections of the states", "program": "our DFT code", "known_error": "In our tests on 61 crystals, our DFT code and VASP agreed within 0.05 eV on a centre and 1 point on a share nine times in ten, but another choice of orbitals often changes a share by 10 to 60% of itself, and typically moves a centre by 0.1 eV, or by 0.3 for an early metal's d and 0.7 for a metal's p."}, "notes": ["Our DFT code projects the states on free atoms' orbitals, made orthogonal by Löwdin's method, and our own script averages over energy, so counts and shares are approximate.", "A shell's centre is the mean energy of the middle 80% of its filled states, over all its element's atoms, and its marks are the means around their 10% and 90% points. Its count includes its share of the bonds, so a formally empty shell has one too.", "Energies are from the valence-band top, and states are counted down to −17 eV. A shell may have gaps between its marks, so its centre is a mean and needn't be a level. Weight in a distant band can pull a mark far out, and the centre too.", "The shares of the highest filled and the lowest empty state are means over any states that are degenerate with them. Those within 0.3 eV can differ, since a flatter band nearby can outweigh that state.", "The rest of the states lies in shells that aren't named, such as most elements' outer s, or in no orbital, as between the atoms. Most metals' empty p shells aren't projected on, so their neighbours' counts and shares take in part of that weight.", "The d shell of Sc is wide enough to take in part of the neighbours' states, so its weight in the filled states can be too high.", "These states are calculated without spin–orbit coupling, which would split Br 4p.", "The remaining notes are on the crystal's structure and ground state.", "The gap in r²SCAN+rVV10 is typically 20 to 30% too narrow, by our tests."], "structure": {"cell": {"a": 3.715, "b": 5.094, "c": 7.649}, "sites": [["Sc", "1a", 0, 0, 0], ["Sc", "1d", 0.5, 0.5, 0.2693], ["S", "1b", 0, 0.5, 0.0371], ["S", "1c", 0.5, 0, 0.2338], ["Br", "1b", 0, 0.5, 0.5151], ["Cl", "1c", 0.5, 0, 0.78]], "relaxed_in": "r²SCAN+rVV10", "starting_structure": "a calculated one, made by putting other elements into a structure from the Materials Project or the Crystallography Open Database and relaxing it with the learned potential PET-OMat"}, "values": {"filled_shells": {"Sc 3d": {"electrons_per_atom": 1.6, "centre_eV": null, "lower_mark_eV": null, "upper_mark_eV": -1.1}, "S 3p": {"electrons_per_atom": 4.8, "centre_eV": -1.94, "lower_mark_eV": -3.5, "upper_mark_eV": -0.6}, "Br 4p": {"electrons_per_atom": 5.4, "centre_eV": -1.96, "lower_mark_eV": -3.3, "upper_mark_eV": -0.8}, "Cl 3p": {"electrons_per_atom": 5.4, "centre_eV": -2.71, "lower_mark_eV": -3.6, "upper_mark_eV": -1.4}}, "shares_within_0.3_eV_of_the_valence_band_top_percent": {"S 3p": 72, "Br 4p": 14, "Sc 3d": 7, "Cl 3p": 6, "the rest": 1}, "shares_within_0.3_eV_of_the_conduction_band_bottom_percent": {"Sc 3d": 84, "S 3p": 6, "Br 4p": 3, "Cl 3p": 2, "the rest": 5}, "shares_of_the_highest_filled_state_percent": {"S 3p": 73, "Br 4p": 15, "Cl 3p": 6, "Sc 3d": 5, "the rest": 1}, "shares_of_the_lowest_empty_state_percent": {"Sc 3d": 83, "S 3p": 9, "Br 4p": 3, "the rest": 5}}, "ground_state": {"method": "r²SCAN+rVV10", "program": "our DFT code", "energy_above_hull_meV_per_atom": 1, "magnetic_order": "none"}, "notes_on_the_results": {"notes": ["Part of Sc 3d lies far down, among the s bands, which pull its lower mark down to −9.2 eV, and can pull its centre too, which comes out at −2.71 eV, so neither is given as a value."]}, "run_times": {"this_property": ["Our DFT code, r²SCAN+rVV10 single point with density of states (6 atoms, 140 k-points, 1,320-point k-mesh for the density of states): 21 s on 16 vCPUs (Intel Xeon)."]}}